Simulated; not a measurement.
{"formula": "CaSn5Te6", "space_group": "C2/m", "property": "Seebeck coefficient against doping and temperature", "of": {"carriers": "electrons"}, "method": {"name": "Boltzmann equation at a constant relaxation time, on HSE06's bands with spin–orbit coupling, as our own script fitted them to its levels and r²SCAN's", "program": "The DFT code and BoltzTraP2 26.3.1", "known_error": "In our tests on 16 doped crystals with gaps under 1 eV in r²SCAN, it missed 66 measured coefficients by 20 μV/K in the median, and nine in ten by under 70."}, "notes": ["BoltzTraP2 interpolated the bands from 506 k-points that symmetry leaves distinct, and misses further points near the edges by about 4 meV.", "Each mass is that of one parabolic band with as many electrons and the same conductivity or Seebeck coefficient. Those are of the electrons alone, and count the undoped crystal's own among them.", "The values without an axis are for grains of all orientations side by side. In so low a symmetry the axes are the conductivity's principal ones, which are found anew at each doping and temperature.", "While one sign of carrier conducts, the coefficient depends on how the relaxation time changes with energy, and not on its length. The second set of values has scattering in proportion to the density of states, which in doped crystals missed measurements by more, nearly always falling short, and sometimes had the wrong sign.", "Doping only moves the Fermi level in the static crystal's bands, which is crude at 10²¹ per cm³. Phonon drag and polarons are left out, and whether the crystal can be so doped or so heated isn't calculated.", "The remaining notes are on the crystal's structure and ground state.", "The ground state's two gaps alone don't show whether spin–orbit coupling has inverted the bands.", "Without spin–orbit coupling, a narrow gap in r²SCAN+rVV10 of a compound of Sb, Te, Hg or Tl can be too wide as well as too narrow.", "With spin–orbit coupling a gap in r²SCAN+rVV10 is usually too narrow, unless the bands are inverted, so it needn't be nearer the real one than the gap without."], "caution": "Some of these results are doubtful; see the notes after them.", "values": {"net_doping_per_cm3": [1e+18, 1e+19, 1e+20, 1e+21], "seebeck_coefficient_microvolt_per_K": {"300 K": [-279, -177, -115, -33], "600 K": [-507, -336, -192, -70], "900 K": [-152, -405, -249, -104]}, "seebeck_coefficient_with_scattering_by_density_of_states_microvolt_per_K": {"300 K": [-169, -24, -15, -2], "600 K": [-304, -133, -34, -9], "900 K": [-7, -205, -81, -20]}, "seebeck_coefficient_by_axis_microvolt_per_K": {"best conducting": {"300 K": [-275, -175, -120, -32], "600 K": [-510, -340, -195, -66], "900 K": [-173, -410, -250, -101]}, "second": {"300 K": [-270, -153, -123, -33], "600 K": [-475, -359, -200, -69], "900 K": [-180, -416, -255, -105]}, "third": {"300 K": [-305, -213, -97, -38], "600 K": [-536, -306, -176, -77], "900 K": [-92, -384, -240, -110]}}, "conductivity_over_relaxation_time_1e18_per_ohm_m_s": {"300 K": [0.18, 1.5, 12, 75], "600 K": [0.13, 1.2, 11, 70], "900 K": [0.28, 1.0, 9.1, 64]}, "conductivity_over_relaxation_time_by_axis_1e18_per_ohm_m_s": {"best conducting": {"300 K": [0.24, 1.9, 16, 99], "600 K": [0.17, 1.6, 14, 93], "900 K": [0.35, 1.3, 12, 84]}, "second": {"300 K": [0.2, 1.6, 11, 74], "600 K": [0.12, 1.1, 9.9, 69], "900 K": [0.25, 0.93, 8.6, 63]}, "third": {"300 K": [0.12, 1.1, 9.3, 52], "600 K": [0.11, 1.1, 8.0, 50], "900 K": [0.24, 0.79, 6.7, 46]}}, "undoped_seebeck_coefficient_microvolt_per_K": {"300 K": 124, "600 K": 72, "900 K": 42}, "undoped_seebeck_coefficient_with_scattering_by_density_of_states_microvolt_per_K": {"300 K": 188, "600 K": 153, "900 K": 107}, "undoped_seebeck_coefficient_by_axis_microvolt_per_K": {"best conducting": {"300 K": 212, "600 K": 95, "900 K": 29}, "second": {"300 K": 66, "600 K": 103, "900 K": 0}, "third": {"300 K": 6, "600 K": -3, "900 K": 100}}, "undoped_conductivity_over_relaxation_time_1e18_per_ohm_m_s": {"300 K": 3.1e-05, "600 K": 0.019, "900 K": 0.27}, "undoped_conductivity_over_relaxation_time_by_axis_1e18_per_ohm_m_s": {"best conducting": {"300 K": 4.4e-05, "600 K": 0.025, "900 K": 0.34}, "second": {"300 K": 3.2e-05, "600 K": 0.017, "900 K": 0.24}, "third": {"300 K": 1.7e-05, "600 K": 0.014, "900 K": 0.23}}, "undoped_carriers_of_each_sign_per_cm3": {"300 K": 71000000000000.0, "600 K": 6.3e+16, "900 K": 1.2e+18}, "fermi_level_above_the_conduction_band_bottom_eV": {"300 K": [0.0, 0.08, 0.19, 0.4], "600 K": [-0.12, 0.01, 0.15, 0.38], "900 K": [-0.23, -0.1, 0.09, 0.35]}, "conductivity_mass_in_electron_masses": {"300 K": [0.15, 0.19, 0.23, 0.38], "600 K": [0.22, 0.23, 0.27, 0.4], "900 K": [0.28, 0.29, 0.31, 0.44]}, "seebeck_mass_in_electron_masses": {"300 K": [0.19, 0.36, 0.92, 1.1], "600 K": [0.59, 0.68, 0.96, 1.2], "900 K": [0.9, 0.92, 1.0, 1.3]}, "highest_power_factor_over_relaxation_time_1e10_W_per_m_K2_s": {"300 K": 17, "600 K": 45, "900 K": 76}, "doping_at_that_power_factor_per_cm3": {"300 K": 2e+20, "600 K": 3e+20, "900 K": 5e+20}, "seebeck_coefficient_at_that_power_factor_microvolt_per_K": {"300 K": -93, "600 K": -133, "900 K": -146}, "with_a_coefficient_of_at_least_100_microvolt_per_K": {"highest_power_factor_over_relaxation_time_1e10_W_per_m_K2_s": {"300 K": 17}, "doping_at_that_power_factor_per_cm3": {"300 K": 1e+20}, "seebeck_coefficient_at_that_power_factor_microvolt_per_K": {"300 K": -101}}, "gap_of_these_bands_eV": 0.51}, "structure": {"cell": {"a": 7.772, "b": 13.464, "c": 7.777, "beta": 109.44}, "sites": [["Ca", "2a", 0, 0, 0], ["Sn", "2d", 0, 0.5, 0.5], ["Sn", "4g", 0, 0.3319, 0], ["Sn", "4h", 0, 0.1641, 0.5], ["Te", "4i", 0.2506, 0, 0.7516], ["Te", "8j", 0.2498, 0.1667, 0.2497]], "relaxed_in": "r²SCAN+rVV10", "starting_structure": "a calculated one from the Alexandria database"}, "ground_state": {"method": "r²SCAN+rVV10", "program": "dft", "energy_above_hull_meV_per_atom": 21, "magnetic_order": "none"}, "notes_on_the_results": {"notes": ["The bands are r²SCAN's, corrected by a fit to HSE06's own levels at 36 k-points. Near the edges the fit misses a point that is left out of it by about 7 meV, on average.", "The bands have a gap of 0.51 eV, against a gap of 0.34 eV in r²SCAN with spin–orbit coupling. HSE06 was made self-consistent on a thin k-mesh, which can widen a narrow gap by about 0.05 eV.", "Within 0.3 eV of their bottom, the conduction bands have minima at the zone-boundary point k = (0, 1, 0) (one valley), at Γ (one valley, 0.11 eV higher) and at a point near k = (0.43, 0.73, −0.42) (4 valleys, 0.14 eV higher). Here k is in the reciprocal axes of the conventional cell. Valleys with a barrier of under 15 meV between them count as one.", "The undoped crystal's own electrons and holes change the coefficient by 10 μV/K or more up to 10¹⁹ per cm³ at 900 K, and the second set's often at heavier doping and lower temperature too. Those values hang on the gap, and on giving electrons and holes the same relaxation time.", "The undoped values hang on the gap, and the coefficient above all on the assumption that electrons and holes have the same relaxation time. At 300 and 600 K they hold only for a perfect crystal, since a real one's defects can outnumber so few carriers.", "The highest power factor is sought among the dopings of 10¹⁷ to 10²¹ per cm³ that give the coefficient the carriers' own sign, and leave the Fermi level within 0.5 eV of the gap. At 300 K its coefficient is under 100 μV/K in size, so the carriers' own conduction of heat would leave a poor thermoelectric."]}, "run_times": {"this_property": ["r²SCAN single point, 2 runs (12 atoms): 13 s (3×3×3 k-mesh) and 25 s (108 k-points) on 4 vCPUs (AMD EPYC).", "r²SCAN single point with band energies, 2 runs (12 atoms, 4×4×4 k-mesh): 10 s (bands at 35 k-points) and 19 s (bands at 95 k-points) on 16 vCPUs (AMD EPYC).", "r²SCAN+SOC single point with band energies, 12 runs (12 atoms, 60 k-points): from 19 s (bands at 6 k-points) to 2.4 min (bands at 65 k-points) on 16 vCPUs (Intel Xeon), summing to 14 min.", "Gaussian-process model of a hybrid's correction to the bands, 3 runs: 1 to 3 s each on 4 vCPUs (AMD EPYC), summing to 6 s.", "HSE06+SOC single point with band energies, 3 runs (12 atoms, 12 k-points, light settings): from 70 s to 85 s (both of those: bands at 9 k-points) on 32 vCPUs (Intel Xeon), summing to 4.0 min.", "BoltzTraP2, band interpolation and Boltzmann transport (12 atoms, 11 bands, 506 irreducible k-points): 18 s on 4 vCPUs (AMD EPYC).", "BoltzTraP2, band interpolation and search for valleys (12 atoms, 11 bands, 506 irreducible k-points): 14 s on 4 vCPUs (AMD EPYC).", "Together these used 6.0 vCPU-hours."]}}